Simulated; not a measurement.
{"formula": "Li4Co5SnO12", "space_group": "C2/m", "property": "orbital make-up of the electronic states", "method": {"name": "r²SCAN+U (U = 2.3 eV on Co), with Löwdin's projections of the states", "program": "our DFT code", "known_error": "In our tests on eleven compounds of Cr to Ni, VASP's U, which acts on other orbitals than our DFT code's, gave the d states 1 to 9 points more of the valence edge, in one made the lowest empty state another band's, and moved the d states' centre up by up to 0.4 eV and the anion's p down by up to 0.6 in the five where those were compared, while another choice of orbitals often changes a share by 10 to 60% of itself."}, "notes": ["Our DFT code projects the states on free atoms' orbitals, made orthogonal by Löwdin's method, and our own script averages over energy, so counts and shares are approximate.", "A shell's centre is the mean energy of the middle 80% of its filled states, over all its element's atoms, and its marks are the means around their 10% and 90% points. Its count includes its share of the bonds, so a formally empty shell has one too.", "What a shell has below the lowest energy that is counted, as in the 2s bands of N, O and F, is left out, so its count can be short.", "Energies are from the valence-band top, and states are counted down to −12 eV, or −17 for Sn 5s. A shell may have gaps between its marks, so its centre is a mean and needn't be a level. Weight in a distant band can pull a mark far out, and the centre too.", "The U lowers the filled states of the shell that it acts on and raises the empty ones, so these figures depend on its size.", "The shares of the highest filled and the lowest empty state are means over any states that are degenerate with them. Those within 0.3 eV can differ, since a flatter band nearby can outweigh that state.", "The rest of the states lies in shells that aren't named, such as most elements' outer s, or in no orbital, as between the atoms. Most metals' empty p shells aren't projected on, so their neighbours' counts and shares take in part of that weight.", "These states are calculated without spin–orbit coupling, which would split Sn 5p.", "The remaining notes are on the crystal's structure and ground state.", "In our tests on oxides, the gap in r²SCAN with a U missed measured ones by 0.5 eV on average, and was about as often too wide as too narrow.", "r²SCAN+U can choose the wrong magnetic order, or give one to a crystal that really has none."], "caution": "The crystal's structure or ground state is in some doubt; see the notes after the results.", "values": {"filled_shells": {"Co 3d": {"electrons_per_atom": 7.1, "centre_eV": -2.17, "lower_mark_eV": -5.2, "upper_mark_eV": -0.3}, "Sn 5s": {"electrons_per_atom": 0.6, "centre_eV": -6.22, "lower_mark_eV": -7.2, "upper_mark_eV": -1.6}, "Sn 5p": {"electrons_per_atom": 0.8, "centre_eV": -4.5, "lower_mark_eV": -5.7, "upper_mark_eV": -1.9}, "O 2p": {"electrons_per_atom": 5.0, "centre_eV": -2.97, "lower_mark_eV": -5.4, "upper_mark_eV": -0.6}}, "shares_within_0.3_eV_of_the_valence_band_top_percent": {"Co 3d": 54, "O 2p": 44, "the rest": 1}, "shares_within_0.3_eV_of_the_conduction_band_bottom_percent": {"Co 3d": 65, "O 2p": 31, "the rest": 3}, "shares_of_the_highest_filled_state_percent": {"Co 3d": 55, "O 2p": 43, "the rest": 2}, "shares_of_the_lowest_empty_state_percent": {"Co 3d": 86, "O 2p": 12, "the rest": 2}}, "structure": {"cell": {"a": 4.94, "b": 8.56, "c": 9.795, "beta": 99.63}, "sites": [["Li", "8j", 0.0855, 0.1665, 0.7569], ["Co", "2a", 0, 0, 0], ["Co", "4g", 0, 0.3343, 0], ["Co", "4h", 0, 0.1667, 0.5], ["Sn", "2d", 0, 0.5, 0.5], ["O", "4i", 0.108, 0, 0.3905], ["O", "4i", 0.289, 0, 0.8986], ["O", "8j", 0.1414, 0.3221, 0.3902], ["O", "8j", 0.1945, 0.1679, 0.1007]], "relaxed_in": "r²SCAN+U (U = 2.3 eV on Co)", "starting_structure": "a calculated one from the Materials Project"}, "ground_state": {"method": "r²SCAN+U", "program": "our DFT code", "energy_above_hull_meV_per_atom": 59, "magnetic_order": "antiferromagnetic"}, "notes_on_the_results": {"notes": ["The remaining notes are on the crystal's structure and ground state.", "The electrons with a U may settle in several states, and this is the lowest that a search found in this cell."]}, "run_times": {"this_property": ["Our DFT code, r²SCAN+U single point with density of states (44 atoms, 80 k-points, 539-point k-mesh for the density of states, spin-polarised): 8.6 min on 16 vCPUs (Intel Xeon)."]}}